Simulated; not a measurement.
{"property": "binding of a point defect to a dislocation", "host": "ZnTe", "host_structure": "zinc-blende", "dislocation": "30° Shockley partial", "burgers_vector": "1/6⟨112⟩, 2.50 Å long", "line": "⟨110⟩", "glide_plane": "{111}", "core": "Te core", "form": "a bonding that the learned potential proposed", "defect": "S in place of Te", "series": ["Substitutes for Te, and its vacancy, at the 30° Shockley partial (Te core) in ZnTe, by defect", "S in place of Te at the dislocations of ZnTe, by dislocation"], "definition": "The defect's energy in the perfect crystal less that at its best place found at the core, each over the same cell without it, so that a positive value means attraction. The defect is defined by the atoms added and removed, and may take any shape. The main value has the Fermi level at the middle of each method's own gap, and on each side the charge that HSE06 makes stable there, among those found. The cores' own bands keep their filling.", "cell": "A periodic cell of 576 atoms, 17.3 Å long along the line, has two straight dislocations of opposite sign, joined by a ribbon of intrinsic stacking fault. Each lies 21 Å from the nearest other, and the cell was strained to cancel its mean stress, except along the line. The two cores are chemically unlike, and can carry opposite charges, which shifts each one's electrostatic potential. One dislocation takes the defect.", "method": "Plane-wave PAW DFT in our DFT code, at 0 K, with no vibrations or spin–orbit coupling. Every run has a cutoff of 330 eV (the middle of its fade, and below the program's default for many elements), with our DFT code's larger frozen core for Te, and Gaussian smearing of 0.01 eV. r²SCAN relaxed the structures, at its own lattice. The values in HSE06 and a dielectric-dependent r²SCAN hybrid (12.7% exact exchange, which is 1/ε∞ in r²SCAN) are single points on those. Each supercell's energy follows our DFT code's search for lower electronic states, magnetic ones included. The reference is a perfect supercell of 576 atoms with the same length along the line. Forces are under 0.02 eV/Å, at the k-point (¼, ¼, ¼). Charged cells have Kumagai and Oba's correction, with r²SCAN's static permittivity (a mean of 10.5), and the two cells are aligned by the potential at the atoms farthest from the cores. A charge counts only where our own test finds its carriers bound to the defect, and not spread through the cell or along a core. A carrier that only a hybrid's own relaxation would trap is missed.", "search": "At the core the learned potential PET-MAD made 68 relaxations, from unlike sites and from random leaps. At each charge of the main search another learned potential relaxed 47 starts. DFT relaxed 19 structures: the lowest of those and some sites picked for their strain or bonding, and at other charges its own lowest and some with a bond opened. The perfect crystal was searched likewise, with 3 in DFT.", "known_errors": "This kind of calculation missed its small check against measurements. In Si, r²SCAN binds neutral O 44% and neutral B 90% more strongly than measured, and neutral Au 53% more weakly, though measurements average over sites. A weaker check of sites, mostly against images of nitride alloys, passed with 9 of 10: in eight cases in GaN, AlN and diamond (four from one experiment) r²SCAN puts the solute on the observed side of the core, as its size alone would, and in GaN it picks the dislocation that gathers more Al, but not the one that gathers more Mg. Binding energies in other hosts, and the charge levels, are unchecked. In 15 repeats, a cell with 1.8 times the atoms changed r²SCAN's binding by 0.025 eV (3%) on average, and by up to 0.08 eV (20%) for a charged dopant in GaAs. In 5, a longer line changed it by 0.016 eV (1%) on average. In 29 random cases, two searches from different seeds, one twice as wide and neither with exchanges of atoms, gave main values within 0.05 eV in 25. For a vacancy and an interstitial in SiC they differed by 0.6 and 0.7 eV (19 and 66%). In 6 cases the energy at some charge differed by over 0.1 eV, so the other charges and the levels are less sure. On 67 bindings in 14 semiconductors, r²SCAN in VASP differed by 0.024 eV (2%) on average, and at most by 0.18 eV (43%), for Cu in InP. That leaves out five in which VASP ended in another spin state, and those in which it gave no value. In 58 tests of r²SCAN, PBEsol and RPBE on small cells, these settings gave forces within 0.5% of those at 600 eV with the default cores.", "charge": {"at_the_core": 0, "in_the_perfect_crystal": 0}, "binding_energy_eV": {"r²SCAN": 0.3, "HSE06": 0.28, "dielectric-dependent r²SCAN hybrid": 0.31}, "by_charge": {"+3": {"r²SCAN at the core": "4 Zn at 2.35–2.43 Å, 1.0 μB, but not stable while the clean core is neutral, so the core itself may hold these carriers", "r²SCAN in the perfect crystal": "not calculated"}, "+2": {"r²SCAN at the core": "3 Zn at 2.28 Å, 0.0 μB, but not stable while the clean core is neutral, so the core itself may hold these carriers", "r²SCAN in the perfect crystal": "leaves holes in a band"}, "+1": {"r²SCAN at the core": "3 Zn at 2.27–2.29 Å, 1.0 μB", "r²SCAN in the perfect crystal": "not calculated"}, "0": {"r²SCAN at the core": "3 Zn at 2.29–2.30 Å, 0.0 μB", "r²SCAN in the perfect crystal": "4 Zn at 2.41 Å, 0.0 μB", "binding_eV": {"r²SCAN": 0.3, "HSE06": 0.28}}, "−2": {"r²SCAN at the core": "not calculated", "r²SCAN in the perfect crystal": "leaves electrons in a band"}}, "charge_levels": {"about": "Transitions between the charges that count, in eV above the perfect crystal's valence edge, so with no shallow, hydrogen-like ones. HSE06 has only the charges that r²SCAN makes stable, or nearly so, in or near its gap, at the core or in the crystal. The core's are given only within the window in which the clean core stays neutral, as judged by the clean array's bands and by opening or forming a bond to trap two carriers, with like trials of one. Here it's narrowed by a deeper trap, which separate runs found by relaxing a guest's charged form without the guest.", "r²SCAN": {"crystal's_gap": 1.8, "in_the_perfect_crystal": "none found", "window": [0.48, 1.64], "at_the_core": {"+1/0": 0.53}, "binding_eV_with_the_Fermi_level_at_the_window's_ends": [0.3]}, "HSE06": {"crystal's_gap": 2.24, "in_the_perfect_crystal": "none found", "window": [0.8, 2.08], "at_the_core": "none found", "binding_eV_with_the_Fermi_level_at_the_window's_ends": [0.29, 0.28]}}, "by_place": {"about": "r²SCAN's binding at each unlike place that it relaxed, with the charge 0 there and in the perfect crystal.", "columns": ["x from the core's middle (Å)", "y", "the clean site's volume (% over the crystal's)", "nearest atoms", "binding (eV)"], "rows": [[-2.0, -0.6, 8.0, "3 Zn at 2.29–2.30 Å", 0.3], [1.6, -0.6, 9.6, "3 Zn at 2.29 Å", 0.28], [1.6, -0.6, 9.6, "3 Zn at 2.28–2.31 Å", 0.15], [-0.8, -4.0, -2.6, "4 Zn at 2.37–2.44 Å", 0.11], [-2.0, -0.5, -0.2, "4 Zn at 2.34–2.56 Å", 0.05], [-9.6, -11.0, 0.0, "4 Zn at 2.40–2.41 Å", 0.0, "between the dislocations"]]}, "structures_in_r²SCAN": {"about": "Of the main states. Atoms are given in Å from the guest, with z along the line, and at the core y normal to {111}. The crystal's nearest neighbours are 2.65 Å apart. A Löwdin charge depends on its basis, and suits only a comparison of the two places.", "clean_core": {"period_ang": 8.65, "in_8.65_ang_of_line": {"rings_of_3_4_5_or_7_atoms": {"4": 1}, "atoms_without_their_four_usual_neighbours": {"Te bonded to 3 Zn": 2}}, "shortest_and_longest_bonds_ang": {"Zn–Te": [2.56, 2.75]}, "least_and_greatest_bond_angle_deg": [84, 134]}, "at_the_core": {"ang_from_the_core's_middle": 2.1, "side": "the extra half-plane's (compressed)", "clean_site's_Voronoi_volume_percent_over_the_crystal's": 8.0, "clean_site's_neighbours": {"Zn": 3}, "electron's_potential_energy_at_the_clean_site_over_the_far_atoms'_eV": 0.98, "nearest_atoms": "3 Zn at 2.29–2.30 Å", "ang_off_its_site": 0.26, "host_atoms_that_moved_over_0.3_bonds": 0, "Lowdin_charge_e": -1.06, "moment_added_to_the_cell_muB": 0.0, "atoms": ["S 0.00 0.00 0.00", "Zn -2.10 0.90 0.08", "Zn 1.16 0.81 -1.80", "Zn -0.05 -2.29 -0.18", "Te 3.44 0.08 1.15", "Te 1.17 -3.34 1.94", "Te -3.57 0.16 -2.05", "Te -1.98 3.59 0.47", "Zn 2.36 0.92 3.31", "Te 1.77 3.50 -1.47", "Te -3.54 0.16 2.22", "Te -2.49 -3.37 -0.05", "Te 0.06 0.13 -4.20", "Te 1.19 -3.39 -2.32", "Te 0.05 0.14 4.41", "Zn 0.57 4.40 0.69", "Te 3.52 0.12 -2.96", "Zn 3.65 -2.44 1.67"]}, "in_the_perfect_crystal": {"nearest_atoms": "4 Zn at 2.41 Å", "ang_off_its_site": 0.0, "host_atoms_that_moved_over_0.3_bonds": 0, "Lowdin_charge_e": -1.06, "moment_added_to_the_cell_muB": 0.0, "relaxation_volume_from_the_cell's_pressure_ang3": -20.6, "atoms": ["S 0.00 0.00 0.00", "Zn 0.00 -2.41 0.00", "Zn 2.27 0.80 0.00", "Zn -1.13 0.80 1.97", "Zn -1.13 0.80 -1.97", "Te -1.23 3.47 2.13", "Te -1.23 3.47 -2.13", "Te 1.22 -3.47 2.13", "Te -3.68 0.00 2.13", "Te 3.68 0.00 2.13", "Te -3.68 0.00 -2.13", "Te 3.68 0.00 -2.13", "Te 1.22 -3.47 -2.13", "Te 2.46 3.47 0.00", "Te -2.45 -3.47 0.00", "Te 0.00 0.00 4.26", "Te 0.00 0.00 -4.26"]}}, "run_times": ["r²SCAN relaxation of the host alone in the dipole's cell, with a search for lower electronic states, in our DFT code (576 atoms): 57 s on one H100.", "a search of a defect's sites and shapes, with the learned potential PET-MAD, 2 runs (576 atoms): 185 to 376 s each on 16 vCPUs (AMD EPYC).", "r²SCAN relaxation of the defect in the dipole's cell, with a search for lower electronic states, in our DFT code, 19 runs (576 atoms): 54 to 160 s each on one H100.", "relaxations with a learned potential, and not DFT, 8 runs (576 atoms): 2 to 16 s each on one shared H100.", "r²SCAN relaxation of the host after the guest has left, in the dipole's cell, with a search for lower electronic states, in our DFT code, 6 runs (576 atoms): 62 to 94 s each on one H100.", "HSE06 single point of the defect in the dipole's cell, with a search for lower electronic states, in our DFT code, 5 runs (576 atoms): 127 to 144 s each on one H100.", "HSE06 single point of the host alone in the dipole's cell, with a search for lower electronic states, in our DFT code (576 atoms): 124 s on one H100.", "r²SCAN relaxation of carriers that the clean core traps, in the dipole's cell, with a search for lower electronic states, in our DFT code, 7 runs (576 atoms): 152 to 400 s each on one H100.", "HSE06 single point of carriers that the clean core traps, in the dipole's cell, with a search for lower electronic states, in our DFT code, 2 runs (576 atoms): 153 to 161 s each on one H100.", "dielectric-dependent r²SCAN hybrid single point of the defect in the dipole's cell, with a search for lower electronic states, in our DFT code (576 atoms): 178 s on one H100.", "dielectric-dependent r²SCAN hybrid single point of the host alone in the dipole's cell, with a search for lower electronic states, in our DFT code (576 atoms): 190 s on one H100.", "r²SCAN relaxation of the host alone in the perfect supercell, with a search for lower electronic states, in our DFT code (576 atoms): 49 s on one H100.", "r²SCAN relaxation of the defect in the perfect supercell, with a search for lower electronic states, in our DFT code, 3 runs (576 atoms): 55 to 75 s each on one H100.", "HSE06 single point of the defect in the perfect supercell, with a search for lower electronic states, in our DFT code (576 atoms): 139 s on one H100.", "HSE06 single point of the host alone in the perfect supercell, with a search for lower electronic states, in our DFT code (576 atoms): 127 s on one H100.", "dielectric-dependent r²SCAN hybrid single point of the defect in the perfect supercell, with a search for lower electronic states, in our DFT code (576 atoms): 178 s on one H100.", "dielectric-dependent r²SCAN hybrid single point of the host alone in the perfect supercell, with a search for lower electronic states, in our DFT code (576 atoms): 191 s on one H100."]}